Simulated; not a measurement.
{"film": "amorphous In–Ga–Zn oxide (In:Ga:Zn = 2:1:2)", "defect": "an oxygen vacancy", "method": "Plane-wave PAW DFT in VASP 6.6.1, with the potentials In_d, Ga_d_GW, Zn, O and H, at 450 eV, in a periodic amorphous cell of about 72 metal atoms, made self-consistent at the one k-point (¼, ¼, ¼). Each run begins with a rough one in PBEsol, which in a charged cell gives a BRMIX warning, as it starts from neutral atoms. Every run is a single point at a structure that r²SCAN relaxed in our DFT code, in a cell that a learned potential had quenched. A defect's structure is a minimum from a search about one site. It needn't be the lowest there, nor its charge the stable one. The cell has one defect for about 100 O, and a uniform background cancels any charge. Its O are matched to the perfect film's by the least movement, which also names any vacant site, and a distance from the defect is from the nearest of that site and its H. r²SCAN and LAK are meta-GGAs, and HSE06 is a screened hybrid. A hyperfine coupling, as ESR or ENDOR sees it, is between the cell's one unpaired electron and a nucleus, with the atoms at rest, scalar relativity and no spin–orbit coupling. It has an isotropic (Fermi contact) part and a dipolar one, and its principal values include both. The core's polarisation is included for O, and left out for the metals. The nuclear g-factors are 5.586 for ¹H, −0.758 for ¹⁷O, 1.231 for ¹¹⁵In, 1.344 for ⁶⁹Ga and 0.350 for ⁶⁷Zn, from PySCF's table. An atom's spin is that within its own sphere, so the atoms' spins add up to less than one, and H's small sphere holds only about 37% of a neutral H atom's. The spread is the share of the atoms over which the spin lies, by the participation ratio of their spins' sizes. The pattern's standard deviation is that in field of all the ESR lines together, resolved splittings included, from the couplings of all the cell's In, Ga and H, taken as those isotopes, over all directions, at a g of 2 and in a much greater field. It isn't one line's width, and where one nucleus gives most of it, ESR may see separate lines. In, Ga and Zn count as bonded to O within 2.65, 2.35 and 2.5 Å, and to H within 2.45, 2.2 and 2.25, and H to O within 1.3.", "film's_making": "The film is modelled by 7 cubic, periodic and stoichiometric cells of 161 atoms, with no surface and no hydrogen of their own. A learned potential cooled each from a melt, at 10 K/ps from 1,900 to 700 K, at no pressure. 1 more of this film's cells was dropped for beginning to crystallise. r²SCAN relaxed the cells to zero pressure, though a cube keeps a shear stress of about 1 GPa, and aged them: it put a vacancy (neutral, and +2) or a proton at each O, or a hydride beside each metal atom, relaxed, undid that and relaxed again, and kept any form that was over 0.04 eV lower with no O–O or metal–metal bond. A wider search can still find lower ones. A sputtered or ALD film isn't made so, and its structure may differ.", "known_errors": "Such a form is almost never the stable one, and many sites have none. Of about 2,100, 99% lay over the mean of the two neighbouring charges in HSE06, and a neutral H atom by 1.7 to 3.2 eV. In eight small radicals in r²SCAN, each element's largest principal values were on average within 3% of those of PySCF with all electrons. In another, whose spin lies in a p orbital of O, r²SCAN's isotropic part there was 50% too large, and HSE06's 4%. At a Zn with spin in its d shell, the core's term that is left out can exceed the isotropic coupling. In six defects' cells in r²SCAN, four k-points moved the largest isotropic coupling by at most 3%, though in three the gap closed, so a larger cell, which wasn't tried, might not hold the electron so. LAK's and HSE06's values are at r²SCAN's structure, and would differ at their own. No second code has repeated a film.", "lab_check": "Against the largest principal values at ten nuclei, of interstitial Zn in ZnSe, H in CaF₂, muonium in MgO and the radicals ZnH, GaO and InO, HSE06's median miss was 5%, with eight within 30%, which passes our bars of 15% and three quarters. r²SCAN's was 5%, and LAK's 6%. But the only Ga and In among them, in GaO and InO, were 46 and 68% too small in HSE06, 30 and 44% in r²SCAN, and 10 and 12% in LAK. We found no measured coupling of a vacancy, or in a film.", "series": "Hyperfine couplings: oxygen vacancies in amorphous In–Ga–Zn oxide (In:Ga:Zn = 2:1:2)", "cell": {"name": "cell 2, site 106, from a later search", "atoms_with_no_defect": "In28 Ga14 Zn28 O91", "side_Å": 12.71, "film's_density_g/cm³": 6.03}, "charge": "+1", "metals_about_the_vacant_site_in_the_perfect_film": "Ga2Zn", "atoms_within_4_Å_of_the_defect_or_described_below,_by_their_numbers_in_this_cell,_xyz_in_Å": "the vacant site: 0.00 0.00 0.00; Ga 30: 1.04 -0.99 -0.87; O 101: -1.48 0.98 0.72; Zn 47: -1.79 -0.91 0.24; Ga 38: -0.14 1.35 1.90; O 114: 1.74 -1.96 0.58; O 91: -2.36 -0.09 -1.61; O 143: 2.21 0.10 -1.84; O 152: 0.91 0.12 2.78; Zn 62: 0.48 -1.80 2.31; O 115: 0.34 -2.44 -1.76; O 78: -0.20 2.63 -1.58; O 134: -1.61 -1.44 2.23; In 10: -2.25 1.97 -0.96; O 126: 0.83 2.79 1.44; In 12: 0.93 1.50 -3.00; O 116: -2.43 -2.71 -0.38; Zn 48: 0.82 3.61 -0.32; Zn 58: -1.74 -0.50 -3.44; O 73: 0.10 -0.23 -3.93; In 2: 3.62 -2.83 1.28", "about_this_form": ["In r²SCAN this form's highest filled level lies over the conduction edge or within 0.6 eV of it, so in a larger cell the band may take its electrons."], "electrons": "one more than O²⁻, OH⁻, H⁻ and H₂ need", "spin's_spread": {"r²SCAN": 0.047, "LAK": 0.044, "HSE06": 0.038}, "atom_with_the_most_spin_in_its_sphere": {"r²SCAN": "Ga 30", "LAK": "Ga 30", "HSE06": "Ga 30"}, "nuclei,_which_are_any_H_and_the_atoms_with_the_most_spin_or_contact_density": [{"nucleus": "⁶⁹Ga of atom 30", "neighbours": "O at 1.84, 1.87 and 1.88 Å; nearest metal In at 3.03 Å", "from_the_defect_Å": 1.68, "in_the_perfect_film": "O at 1.82, 1.84, 1.85 and 1.86 Å; nearest metal In at 3.01 Å", "moved_from_there_Å": 0.17, "spin_in_s,_p_and_d": {"r²SCAN": "0.105 0.093 0.006", "LAK": "0.112 0.096 0.005", "HSE06": "0.114 0.098 0.009"}, "isotropic_coupling_MHz": {"r²SCAN": 2049, "LAK": 2219, "HSE06": 2198}, "principal_values_MHz": {"r²SCAN": [1987, 1990, 2170], "LAK": [2150, 2153, 2355], "HSE06": [2131, 2134, 2329]}}, {"nucleus": "¹⁷O of atom 115", "neighbours_(and_how_many_O_each_metal_has)": "Ga at 1.84 Å (3 O), In at 2.17 Å (6 O), Zn at 2.19 Å (5 O), In at 2.34 Å (6 O)", "from_the_defect_Å": 3.02, "in_the_perfect_film": "Ga at 1.84 Å (4 O), In at 2.18 Å (6 O), Zn at 2.21 Å (5 O), In at 2.33 Å (6 O)", "moved_from_there_Å": 0.07, "spin_in_s,_p_and_d": {"r²SCAN": "0.006 0.052 0.000", "LAK": "0.006 0.056 0.000", "HSE06": "0.007 0.053 0.000"}, "isotropic_coupling_MHz": {"r²SCAN": -50.7, "LAK": -53.5, "HSE06": -55.7}, "principal_values_MHz": {"r²SCAN": [-40.1, -40.2, -71.9], "LAK": [-42.7, -42.9, -74.9], "HSE06": [-44.3, -44.8, -78.1]}}, {"nucleus": "¹⁷O of atom 143", "neighbours_(and_how_many_O_each_metal_has)": "Ga at 1.87 Å (3 O), Zn at 2.01 Å (4 O), In at 2.22 Å (5 O), Ga at 2.23 Å (5 O)", "from_the_defect_Å": 2.87, "in_the_perfect_film": "Ga at 1.85 Å (4 O), Zn at 2.02 Å (4 O), Ga at 2.13 Å (5 O), In at 2.25 Å (5 O)", "moved_from_there_Å": 0.07, "spin_in_s,_p_and_d": {"r²SCAN": "0.008 0.042 0.000", "LAK": "0.008 0.049 0.000", "HSE06": "0.009 0.043 0.000"}, "isotropic_coupling_MHz": {"r²SCAN": -75.9, "LAK": -77.7, "HSE06": -80.2}, "principal_values_MHz": {"r²SCAN": [-67.2, -67.5, -93.1], "LAK": [-68.8, -68.8, -95.6], "HSE06": [-70.7, -71.4, -98.5]}}, {"nucleus": "⁶⁷Zn of atom 47", "neighbours": "O at 1.98, 2.01, 2.06 and 2.11 Å; nearest metal In at 2.97 Å", "from_the_defect_Å": 2.02, "in_the_perfect_film": "O at 1.98, 1.99, 2.01 and 2.03 Å; nearest metal In at 2.96 Å", "moved_from_there_Å": 0.13, "spin_in_s,_p_and_d": {"r²SCAN": "0.005 0.009 0.011", "LAK": "0.004 0.010 0.012", "HSE06": "0.007 0.011 0.009"}, "isotropic_coupling_MHz": {"r²SCAN": 21.3, "LAK": 15.8, "HSE06": 28.0}, "principal_values_MHz": {"r²SCAN": [17.5, 19.0, 27.4], "LAK": [11.6, 13.0, 22.8], "HSE06": [24.1, 25.4, 34.5]}}, {"nucleus": "¹¹⁵In of atom 2", "neighbours": "O at 2.09, 2.11, 2.13, 2.16 and 2.19 Å; nearest metal Zn at 3.03 Å", "from_the_defect_Å": 4.77, "in_the_perfect_film": "O at 2.08, 2.10, 2.14, 2.14 and 2.17 Å; nearest metal Zn at 3.03 Å", "moved_from_there_Å": 0.06, "spin_in_s,_p_and_d": {"r²SCAN": "0.007 0.003 0.001", "LAK": "0.006 0.003 0.001", "HSE06": "0.007 0.003 0.001"}, "isotropic_coupling_MHz": {"r²SCAN": 208, "LAK": 177, "HSE06": 195}, "principal_values_MHz": {"r²SCAN": [204, 204, 216], "LAK": [173, 173, 186], "HSE06": [191, 191, 204]}}, {"nucleus": "¹¹⁵In of atom 10", "neighbours": "O at 2.10, 2.11, 2.17, 2.24 and 2.25 Å; nearest metal In at 3.10 Å", "from_the_defect_Å": 3.14, "in_the_perfect_film": "O at 2.09, 2.11, 2.19, 2.25, 2.27 and 2.63 Å; nearest metal In at 3.09 Å", "moved_from_there_Å": 0.15, "spin_in_s,_p_and_d": {"r²SCAN": "0.003 0.000 0.000", "LAK": "0.003 0.000 0.000", "HSE06": "0.003 0.000 0.000"}, "isotropic_coupling_MHz": {"r²SCAN": 101, "LAK": 73, "HSE06": 92}, "principal_values_MHz": {"r²SCAN": [101, 101, 102], "LAK": [72, 73, 74], "HSE06": [91, 91, 93]}}], "ESR_pattern's_standard_deviation_mT": {"whole": {"r²SCAN": 88.0, "LAK": 92.3, "HSE06": 92.2}, "without_the_nucleus_that_adds_most": {"r²SCAN": 32.3, "LAK": 25.3, "HSE06": 27.9}}, "run_times": ["r²SCAN single point with spin, and hyperfine couplings, in VASP (160 atoms): 1,436 s on 16 vCPUs (Intel Xeon).", "LAK single point with spin, and hyperfine couplings, in VASP (160 atoms): 2,731 s on 16 vCPUs (AMD EPYC).", "HSE06 single point with spin, and hyperfine couplings, in VASP (160 atoms): 5,538 s on 32 vCPUs (AMD EPYC)."]}